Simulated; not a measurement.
{"material": "Al₃Sc(111) on MgO(110) (rock salt structure)", "family": "metal films on oxides and halides", "design": {"metal": "Al3Sc(111)", "substrate": "MgO(110)"}, "interface": "Al₃Sc(111) on MgO(110) (rock salt structure)", "metal_structure": "L1₂", "model": "A clean film on a clean face, at 0 K. It is strained to a common cell with at least six of its atoms to a layer, and never to a smaller one or a multiple of that, even where the two lattices match, so it usually meets the face at many different sites. The work of adhesion is the work to part them, or twice the metal's surface energy if that is less. The contact angle follows from it by the Young–Dupré equation.", "method": "r²SCAN+rVV10 with PAW at 450 eV, in the DFT code. The learned potential PET-MAD searched for the face's reconstruction and the film's placing, and DFT relaxed the lowest that it found, with the ceramic's lower half held and the film's outer layers rigid. There is no dipole correction. Each material's crystal and surface energy, and an insulator's band edges, were calculated once beforehand, and aren't among this design's timed runs.", "check_against_measurements": {"summary": "The work of adhesion was compared with published wetting, mostly read at second hand (Harding 1970, Ogino 1973, Li 1992, Gladkikh 2015, and others). Nearly all is of liquid drops, whose works were divided by 0.78, the median ratio of the liquids' measured tensions to the calculated surface energies. On 46 pairs, changes were 0.73 J/m² off, against 0.84 for predicting none, but changes of substrate alone were no better than predicting none, and Fe, Co and Ni on silica came out about 1 J/m² too low. So the least change is supported only for a change of metal. A single contact angle, fitted to all pairs, does better, at 0.60. Pairs that reacted in the laboratory were left out, though some are allowed here, such as Ti on MgO. The angle was not scored, and the height and the barrier are unchecked. Three pairs that were found later, on Y₂O₃ and BaTiO₃, were missed by 0.4 to 0.6 J/m², and leave those figures nearly as they are. Only 16 of the listed crystals were compared, so the rest are unchecked, as are films of Sb, Bi and compounds.", "properties": {"work of adhesion": {"bar": "missed, with an error in a change of 0.73 J/m² where at most 0.45 was allowed, and 73% of signs right where 80% were needed", "least_change_taken_as_resolved": "0.8 J/m²"}}, "failed": {"a work of adhesion's change between two substrates": "an error in a change of 0.68 J/m², against a bar of 0.45 and 0.60 for predicting no change"}}, "known_limit": "The work to part is the strained film's, while the metal's surface energy is the unstrained one. The contact angle, the cap on the work of adhesion and any interface energy therefore mix the two, and may be biased where the strain changes the film's area by over 5%, as it does in this cell. The size of that bias wasn't calculated.", "warnings": ["The film is perfectly ordered, and none of its elements is let gather at a face. Its contact angle is only formal."], "work_of_adhesion_J_per_m2": 1.76, "work_to_part_J_per_m2": 1.76, "work_to_part_before_sides_relax_J_per_m2": 2.46, "work_to_part_by_PET_MAD_J_per_m2": 1.43, "given_back_as_sides_relax_J_per_m2": {"film": 0.51, "ceramic": 0.19}, "contact_angle_degrees": 80, "metal_surface_energy_J_per_m2": 1.5, "ceramic_surface_energy_mean_of_both_faces_J_per_m2": 2.67, "first_layer_above_highest_ceramic_atom_angstrom": 2.12, "first_layer_to_nearest_ceramic_atom": {"Al–O": {"least_angstrom": 1.86, "mean_angstrom": 2.62, "film_atoms": 12, "film_atoms_near_the_least": 6, "near_means_within_angstrom": 0.35}, "Al–Mg": {"least_angstrom": 2.74, "mean_angstrom": 2.78, "film_atoms": 12, "film_atoms_near_the_least": 12, "near_means_within_angstrom": 0.35}, "Sc–O": {"least_angstrom": 2.09, "mean_angstrom": 2.56, "film_atoms": 4, "film_atoms_near_the_least": 3, "near_means_within_angstrom": 0.35}, "Sc–Mg": {"least_angstrom": 2.8, "mean_angstrom": 2.91, "film_atoms": 4, "film_atoms_near_the_least": 4, "near_means_within_angstrom": 0.35}}, "in_the_top_angstrom_of_a_cell_of_the_bare_face": "1 O and 1 Mg", "area_angstrom2": 124.4, "film_principal_strains": [0.0496, 0.0284], "angle_as_laid_between_film_shortest_in_plane_bond_and_face_shortest_repeat_degrees": 0.0, "k_mesh": [4, 1, 1], "electron_barrier_with_HSE06_edges_eV": 2.24, "ceramic_HSE06_gap_on_its_mesh_eV": 6.61, "barrier_range_over_the_middle_atoms_eV": 0.46, "barrier_definition": "The bulk's HSE06 conduction edge, lined up on the electrostatic potential at the slab's middle atoms, less the slab's r²SCAN+rVV10 Fermi level. The range is the span of those atoms' line-ups. That span is between single sites of a thin, relaxed slab, and isn't the mean's error. In 173 test designs the innermost atoms alone moved the mean by at most about 0.25 eV.", "bulk_HSE06_and_r2SCAN_edges_seconds_on_16_CPUs": 3, "crystals": ["Al₃Sc is indexed in Pm-3m, with a = 4.079 Å, as DFT relaxed it. It started from the Materials Project's entry mp-2121, which PET-MAD relaxed first."], "structure_relaxed_by_PET_MAD": {"cell_angstrom": [[5.933, 0.0, 0.0], [0.0, 20.976, 0.0], [0.0, 0.0, 27.757]], "elements": ["O", "O", "O", "O", "O", "O", "O", "O", "O", "O", "Mg", "Mg", "Mg", "Mg", "Mg", "Mg", "Mg", "Mg", "Mg", "Mg", "O", "O", "O", "O", "O", "O", "O", "O", "O", "O", "Mg", "Mg", "Mg", "Mg", "Mg", "Mg", "Mg", "Mg", "Mg", "Mg", "O", "O", "O", "O", "O", "O", "O", "O", "O", "O", "Mg", "Mg", "Mg", "Mg", "Mg", "Mg", "Mg", "Mg", "Mg", "Mg", "O", "O", "O", "O", "O", "O", "O", "O", "O", "O", "Mg", "Mg", "Mg", "Mg", "Mg", "Mg", "Mg", "Mg", "Mg", "Mg", "O", "O", "O", "O", "O", "O", "O", "O", "O", "O", "Mg", "Mg", "Mg", "Mg", "Mg", "Mg", "Mg", "Mg", "Mg", "Mg", "O", "O", "O", "O", "O", "O", "O", "O", "O", "O", "Mg", "Mg", "Mg", "Mg", "Mg", "Mg", "Mg", "Mg", "Mg", "Mg", "Al", "Al", "Al", "Al", "Al", "Al", "Al", "Al", "Al", "Al", "Al", "Al", "Sc", "Sc", "Sc", "Sc", "Al", "Al", "Al", "Al", "Al", "Al", "Al", "Al", "Al", "Al", "Al", "Al", "Sc", "Sc", "Sc", "Sc", "Al", "Al", "Al", "Al", "Al", "Al", "Al", "Al", "Al", "Al", "Al", "Al", "Sc", "Sc", "Sc", "Sc", "Al", "Al", "Al", "Al", "Al", "Al", "Al", "Al", "Al", "Al", "Al", "Al", "Sc", "Sc", "Sc", "Sc"], "positions_angstrom": [[5.93, 2.1, 5.5], [5.93, 6.295, 5.5], [5.93, 10.49, 5.5], [5.93, 14.686, 5.5], [5.93, 18.881, 5.5], [2.964, 2.1, 5.5], [2.964, 6.295, 5.5], [2.964, 10.49, 5.5], [2.964, 14.686, 5.5], [2.964, 18.881, 5.5], [5.93, 20.976, 5.569], [5.93, 4.195, 5.569], [5.93, 8.39, 5.569], [5.93, 12.585, 5.569], [5.93, 16.781, 5.569], [2.964, 20.976, 5.569], [2.964, 4.195, 5.569], [2.964, 8.39, 5.569], [2.964, 12.585, 5.569], [2.964, 16.781, 5.569], [1.481, 0.0, 6.916], [1.481, 4.196, 6.916], [1.481, 8.391, 6.916], [1.481, 12.586, 6.916], [1.481, 16.781, 6.916], [4.448, 0.0, 6.916], [4.448, 4.196, 6.916], [4.448, 8.391, 6.916], [4.448, 12.586, 6.916], [4.448, 16.781, 6.916], [1.482, 2.097, 6.87], [1.482, 6.293, 6.87], [1.482, 10.488, 6.87], [1.482, 14.683, 6.87], [1.482, 18.878, 6.87], [4.449, 2.097, 6.87], [4.449, 6.293, 6.87], [4.449, 10.488, 6.87], [4.449, 14.683, 6.87], [4.449, 18.878, 6.87], [0.0, 2.098, 8.44], [0.0, 6.293, 8.44], [0.0, 10.488, 8.44], [0.0, 14.683, 8.44], [0.0, 18.878, 8.44], [2.966, 2.098, 8.44], [2.966, 6.293, 8.44], [2.966, 10.488, 8.44], [2.966, 14.683, 8.44], [2.966, 18.878, 8.44], [0.0, 0.0, 8.44], [0.0, 4.195, 8.44], [0.0, 8.39, 8.44], [0.0, 12.586, 8.44], [0.0, 16.781, 8.44], [2.966, 0.0, 8.44], [2.966, 4.195, 8.44], [2.966, 8.39, 8.44], [2.966, 12.586, 8.44], [2.966, 16.781, 8.44], [1.448, -0.018, 9.918], [1.496, 4.196, 9.878], [1.526, 8.395, 9.95], [1.507, 12.584, 9.929], [1.451, 16.796, 9.915], [4.414, -0.018, 9.916], [4.463, 4.192, 9.908], [4.493, 8.398, 9.967], [4.474, 12.587, 9.918], [4.417, 16.793, 9.91], [1.473, 2.095, 9.858], [1.51, 6.294, 9.901], [1.514, 10.477, 9.907], [1.479, 14.688, 9.857], [1.453, 18.885, 9.876], [4.441, 2.09, 9.851], [4.48, 6.297, 9.908], [4.48, 10.477, 9.912], [4.446, 14.688, 9.85], [4.42, 18.885, 9.878], [5.905, 2.058, 11.346], [6.004, 6.286, 11.455], [6.029, 10.519, 11.485], [5.927, 14.707, 11.349], [5.816, 18.879, 11.447], [2.931, 2.065, 11.353], [3.074, 6.271, 11.463], [3.077, 10.521, 11.485], [2.941, 14.703, 11.361], [2.839, 18.883, 11.444], [5.841, 20.976, 11.427], [5.978, 4.171, 11.396], [6.052, 8.371, 11.521], [5.994, 12.605, 11.424], [5.846, 16.799, 11.413], [2.861, 20.974, 11.435], [3.012, 4.17, 11.419], [3.094, 8.37, 11.516], [3.044, 12.606, 11.433], [2.872, 16.8, 11.414], [1.31, 0.057, 12.888], [1.524, 4.133, 12.737], [1.659, 8.386, 12.906], [1.62, 12.685, 12.889], [1.338, 16.708, 12.859], [4.297, 0.033, 12.864], [4.57, 4.049, 12.85], [4.629, 8.407, 13.006], [4.589, 12.744, 12.866], [4.298, 16.747, 12.812], [1.446, 2.178, 12.742], [1.597, 6.134, 12.87], [1.609, 10.505, 12.884], [1.452, 14.69, 12.729], [1.316, 18.897, 12.86], [4.399, 2.08, 12.696], [4.576, 6.114, 12.896], [4.58, 10.62, 12.918], [4.424, 14.731, 12.697], [4.288, 18.886, 12.865], [8.288, 23.915, 15.319], [5.501, 39.759, 15.357], [7.953, 33.903, 14.777], [4.965, 29.316, 14.85], [9.946, 21.341, 14.786], [6.943, 37.465, 14.746], [9.392, 31.755, 15.459], [6.403, 26.96, 15.439], [6.974, 21.351, 14.781], [10.032, 37.483, 14.76], [6.446, 31.732, 15.435], [9.417, 26.809, 15.403], [5.256, 24.395, 15.038], [8.443, 39.856, 15.592], [5.02, 34.24, 15.059], [7.942, 29.286, 14.979], [5.11, 25.831, 17.569], [8.242, 20.765, 17.532], [5.268, 36.241, 17.405], [8.03, 30.942, 17.585], [6.662, 23.195, 17.496], [9.828, 38.837, 17.628], [6.648, 33.64, 17.48], [9.569, 28.424, 17.533], [9.758, 23.2, 17.524], [6.771, 38.864, 17.609], [9.571, 33.636, 17.532], [6.624, 28.463, 17.603], [8.074, 25.764, 17.583], [5.282, 20.563, 17.511], [8.255, 36.271, 17.317], [5.066, 31.011, 17.676], [5.185, 22.284, 19.902], [8.152, 38.016, 19.902], [5.185, 32.772, 19.902], [8.152, 27.528, 19.902], [9.635, 24.906, 19.902], [6.668, 40.638, 19.902], [9.635, 35.394, 19.902], [6.668, 30.15, 19.902], [6.668, 24.906, 19.902], [9.635, 40.638, 19.902], [6.668, 35.394, 19.902], [9.635, 30.15, 19.902], [8.152, 22.284, 19.902], [5.185, 38.016, 19.902], [8.152, 32.772, 19.902], [5.185, 27.528, 19.902], [8.152, 24.032, 22.257], [5.185, 39.764, 22.257], [8.152, 34.52, 22.257], [5.185, 29.276, 22.257], [9.635, 21.41, 22.257], [6.668, 37.142, 22.257], [9.635, 31.898, 22.257], [6.668, 26.654, 22.257], [6.668, 21.41, 22.257], [9.635, 37.142, 22.257], [6.668, 31.898, 22.257], [9.635, 26.654, 22.257], [5.185, 24.032, 22.257], [8.152, 39.764, 22.257], [5.185, 34.52, 22.257], [8.152, 29.276, 22.257]]}, "structure_relaxed_by_DFT": {"cell_angstrom": [[5.933, 0.0, 0.0], [0.0, 20.976, 0.0], [0.0, 0.0, 27.757]], "elements": ["O", "O", "O", "O", "O", "O", "O", "O", "O", "O", "Mg", "Mg", "Mg", "Mg", "Mg", "Mg", "Mg", "Mg", "Mg", "Mg", "O", "O", "O", "O", "O", "O", "O", "O", "O", "O", "Mg", "Mg", "Mg", "Mg", "Mg", "Mg", "Mg", "Mg", "Mg", "Mg", "O", "O", "O", "O", "O", "O", "O", "O", "O", "O", "Mg", "Mg", "Mg", "Mg", "Mg", "Mg", "Mg", "Mg", "Mg", "Mg", "O", "O", "O", "O", "O", "O", "O", "O", "O", "O", "Mg", "Mg", "Mg", "Mg", "Mg", "Mg", "Mg", "Mg", "Mg", "Mg", "O", "O", "O", "O", "O", "O", "O", "O", "O", "O", "Mg", "Mg", "Mg", "Mg", "Mg", "Mg", "Mg", "Mg", "Mg", "Mg", "O", "O", "O", "O", "O", "O", "O", "O", "O", "O", "Mg", "Mg", "Mg", "Mg", "Mg", "Mg", "Mg", "Mg", "Mg", "Mg", "Al", "Al", "Al", "Al", "Al", "Al", "Al", "Al", "Al", "Al", "Al", "Al", "Sc", "Sc", "Sc", "Sc", "Al", "Al", "Al", "Al", "Al", "Al", "Al", "Al", "Al", "Al", "Al", "Al", "Sc", "Sc", "Sc", "Sc", "Al", "Al", "Al", "Al", "Al", "Al", "Al", "Al", "Al", "Al", "Al", "Al", "Sc", "Sc", "Sc", "Sc", "Al", "Al", "Al", "Al", "Al", "Al", "Al", "Al", "Al", "Al", "Al", "Al", "Sc", "Sc", "Sc", "Sc"], "positions_angstrom": [[5.93, 2.1, 5.5], [5.93, 6.295, 5.5], [5.93, 10.49, 5.5], [5.93, 14.686, 5.5], [5.93, 18.881, 5.5], [2.964, 2.1, 5.5], [2.964, 6.295, 5.5], [2.964, 10.49, 5.5], [2.964, 14.686, 5.5], [2.964, 18.881, 5.5], [5.93, 20.976, 5.569], [5.93, 4.195, 5.569], [5.93, 8.39, 5.569], [5.93, 12.585, 5.569], [5.93, 16.781, 5.569], [2.964, 20.976, 5.569], [2.964, 4.195, 5.569], [2.964, 8.39, 5.569], [2.964, 12.585, 5.569], [2.964, 16.781, 5.569], [1.481, 0.0, 6.916], [1.481, 4.196, 6.916], [1.481, 8.391, 6.916], [1.481, 12.586, 6.916], [1.481, 16.781, 6.916], [4.448, 0.0, 6.916], [4.448, 4.196, 6.916], [4.448, 8.391, 6.916], [4.448, 12.586, 6.916], [4.448, 16.781, 6.916], [1.482, 2.097, 6.87], [1.482, 6.293, 6.87], [1.482, 10.488, 6.87], [1.482, 14.683, 6.87], [1.482, 18.878, 6.87], [4.449, 2.097, 6.87], [4.449, 6.293, 6.87], [4.449, 10.488, 6.87], [4.449, 14.683, 6.87], [4.449, 18.878, 6.87], [0.0, 2.098, 8.44], [0.0, 6.293, 8.44], [0.0, 10.488, 8.44], [0.0, 14.683, 8.44], [0.0, 18.878, 8.44], [2.966, 2.098, 8.44], [2.966, 6.293, 8.44], [2.966, 10.488, 8.44], [2.966, 14.683, 8.44], [2.966, 18.878, 8.44], [0.0, 0.0, 8.44], [0.0, 4.195, 8.44], [0.0, 8.39, 8.44], [0.0, 12.586, 8.44], [0.0, 16.781, 8.44], [2.966, 0.0, 8.44], [2.966, 4.195, 8.44], [2.966, 8.39, 8.44], [2.966, 12.586, 8.44], [2.966, 16.781, 8.44], [1.453, -0.016, 9.898], [1.497, 4.196, 9.863], [1.527, 8.395, 9.941], [1.51, 12.582, 9.917], [1.455, 16.794, 9.894], [4.418, -0.017, 9.899], [4.465, 4.194, 9.908], [4.494, 8.399, 9.952], [4.477, 12.585, 9.913], [4.423, 16.792, 9.893], [1.474, 2.102, 9.861], [1.516, 6.29, 9.91], [1.52, 10.478, 9.914], [1.482, 14.683, 9.859], [1.452, 18.886, 9.878], [4.442, 2.094, 9.852], [4.484, 6.299, 9.911], [4.487, 10.477, 9.918], [4.449, 14.684, 9.852], [4.417, 18.887, 9.883], [5.905, 2.065, 11.325], [6.001, 6.281, 11.438], [6.028, 10.521, 11.468], [5.938, 14.701, 11.329], [5.84, 18.88, 11.429], [2.943, 2.069, 11.336], [3.077, 6.27, 11.444], [3.078, 10.519, 11.471], [2.954, 14.7, 11.34], [2.862, 18.882, 11.414], [5.848, 20.974, 11.402], [5.982, 4.176, 11.397], [6.059, 8.371, 11.507], [6.008, 12.602, 11.429], [5.854, 16.803, 11.386], [2.865, 20.975, 11.41], [3.025, 4.174, 11.422], [3.097, 8.37, 11.513], [3.055, 12.602, 11.427], [2.876, 16.799, 11.387], [1.324, 0.076, 12.833], [1.538, 4.146, 12.695], [1.652, 8.382, 12.9], [1.632, 12.683, 12.863], [1.345, 16.711, 12.801], [4.307, 0.025, 12.827], [4.587, 4.029, 12.898], [4.637, 8.387, 12.959], [4.589, 12.756, 12.874], [4.304, 16.744, 12.785], [1.447, 2.186, 12.724], [1.602, 6.14, 12.867], [1.613, 10.5, 12.881], [1.47, 14.696, 12.721], [1.362, 18.899, 12.854], [4.406, 2.049, 12.675], [4.573, 6.153, 12.888], [4.584, 10.594, 12.914], [4.449, 14.746, 12.668], [4.304, 18.873, 12.847], [8.178, 23.932, 15.299], [5.464, 39.733, 15.382], [7.889, 33.865, 14.733], [4.887, 29.304, 14.805], [9.929, 21.215, 14.718], [6.963, 37.558, 14.656], [9.352, 31.718, 15.431], [6.367, 26.935, 15.436], [7.018, 21.261, 14.7], [9.959, 37.518, 14.692], [6.381, 31.709, 15.404], [9.349, 26.822, 15.369], [5.129, 24.42, 14.991], [8.407, 39.846, 15.629], [4.94, 34.173, 14.973], [7.873, 29.276, 14.972], [5.076, 25.845, 17.568], [8.199, 20.739, 17.576], [5.214, 36.204, 17.42], [7.996, 30.945, 17.581], [6.594, 23.19, 17.502], [9.792, 38.826, 17.648], [6.599, 33.619, 17.472], [9.528, 28.378, 17.55], [9.715, 23.194, 17.506], [6.735, 38.868, 17.644], [9.543, 33.603, 17.532], [6.6, 28.418, 17.614], [8.045, 25.738, 17.556], [5.241, 20.573, 17.48], [8.21, 36.263, 17.162], [5.035, 30.957, 17.647], [5.152, 22.287, 19.893], [8.119, 38.019, 19.893], [5.152, 32.775, 19.893], [8.119, 27.531, 19.893], [9.602, 24.909, 19.893], [6.636, 40.641, 19.893], [9.602, 35.397, 19.893], [6.636, 30.153, 19.893], [6.636, 24.909, 19.893], [9.602, 40.641, 19.893], [6.636, 35.397, 19.893], [9.602, 30.153, 19.893], [8.119, 22.287, 19.893], [5.152, 38.019, 19.893], [8.119, 32.775, 19.893], [5.152, 27.531, 19.893], [8.119, 24.035, 22.248], [5.152, 39.767, 22.248], [8.119, 34.523, 22.248], [5.152, 29.279, 22.248], [9.602, 21.413, 22.248], [6.636, 37.145, 22.248], [9.602, 31.901, 22.248], [6.636, 26.657, 22.248], [6.636, 21.413, 22.248], [9.602, 37.145, 22.248], [6.636, 31.901, 22.248], [9.602, 26.657, 22.248], [5.152, 24.035, 22.248], [8.119, 39.767, 22.248], [5.152, 34.523, 22.248], [8.119, 29.279, 22.248]]}, "run_times": ["search of a film's placings with PET-MAD (184 atoms): 170 s on 16 vCPUs (AMD EPYC).", "r²SCAN+rVV10 relaxation of a slab, 5 runs (64 to 184 atoms): 33 to 528 s each on 16 vCPUs (AMD EPYC).", "r²SCAN+rVV10 levels of a slab (184 atoms): 48 s on 16 vCPUs (AMD EPYC)."]}